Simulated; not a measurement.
{"formula": "U2Pt2Sn", "space_group": "P4_2/mnm", "property": "orbital make-up of the electronic states", "method": {"name": "r²SCAN, with Löwdin's projections of the states", "program": "our DFT code", "known_error": "In our tests on 61 crystals, our DFT code and VASP agreed within 0.05 eV on a centre and 1 point on a share nine times in ten, but another choice of orbitals often changes a share by 10 to 60% of itself, and typically moves a centre by 0.1 eV, or by 0.3 for an early metal's d and 0.7 for a metal's p."}, "notes": ["Our DFT code projects the states on free atoms' orbitals, made orthogonal by Löwdin's method, and our own script averages over energy, so counts and shares are approximate.", "A shell's centre is the mean energy of the middle 80% of its filled states, over all its element's atoms, and its marks are the means around their 10% and 90% points. Its count includes its share of the bonds, so a formally empty shell has one too.", "Energies are from the Fermi level, and states are counted down to −12 eV, or −17 for U 6d, Sn 5s and Sn 5p. A shell may have gaps between its marks, so its centre is a mean and needn't be a level. Weight in a distant band can pull a mark far out, and the centre too.", "In reality the 5f states of U are much changed by spin–orbit coupling and by correlation, which are left out, so their figures are only a rough guide.", "Densities of states are of both spins, and are converged to about 5%, except beside narrow peaks and in dips. Those at the Fermi level are averaged over about 0.1 eV, so beside a steep edge they take in its tail.", "The rest of the states lies in shells that aren't named, such as most elements' outer s, or in no orbital, as between the atoms. Most metals' empty p shells aren't projected on, so their neighbours' counts and shares take in part of that weight.", "The d shell of U is wide enough to take in part of the neighbours' states, so its weight in the filled states and at the Fermi level can be too high.", "These states are calculated without spin–orbit coupling, which would split Pt 5d and Sn 5p.", "The remaining notes are on the crystal's structure and ground state.", "A partly filled 5f shell has several states in r²SCAN, and a calculation can end in one that is up to 0.1 eV per atom above the lowest, with another gap and another ranking of the magnetic orders. In our tests, r²SCAN's volumes for metals with moments on uranium ran from 4% too small to 7% too large.", "DFT can miss strong correlation in the 5f bands of uranium, so the real states at the Fermi level may be quite different.", "r²SCAN can give a metal moments that are too large, or that the real one lacks, and can choose the wrong order."], "caution": "The crystal's structure or ground state is in some doubt; see the notes after the results.", "structure": {"cell": {"a": 7.802, "c": 7.412}, "sites": [["U", "4f", 0.1676, 0.1676, 0], ["U", "4g", 0.3202, 0.6798, 0], ["Pt", "8j", 0.3712, 0.3712, 0.2376], ["Sn", "4d", 0, 0.5, 0.25]], "relaxed_in": "r²SCAN", "starting_structure": "a calculated one from the Materials Project"}, "values": {"filled_shells": {"U 6d": {"electrons_per_atom": 2.7, "centre_eV": -3.28, "lower_mark_eV": -6.4, "upper_mark_eV": -0.5}, "U 5f": {"electrons_per_atom": 3.0, "centre_eV": -0.81, "lower_mark_eV": -3.2, "upper_mark_eV": -0.2}, "Pt 5d": {"electrons_per_atom": 8.7, "centre_eV": -4.0, "lower_mark_eV": -5.2, "upper_mark_eV": -2.6}, "Sn 5s": {"electrons_per_atom": 1.3, "centre_eV": -7.5, "lower_mark_eV": -8.8, "upper_mark_eV": -2.7}, "Sn 5p": {"electrons_per_atom": 2.5, "centre_eV": -2.81, "lower_mark_eV": -5.3, "upper_mark_eV": -0.7}}, "states_at_the_fermi_level_per_eV_per_atom": 0.77, "mean_states_per_eV_per_atom_in_ranges_from_the_fermi_level": {"−1.5 to 0 eV": 1.1, "−0.3 to 0 eV": 0.93, "0 to 0.3 eV": 1.09, "0 to 1.5 eV": 1.53}, "shares_at_the_fermi_level_percent": {"U 5f": 57, "U 6d": 24, "Sn 5p": 5, "Pt 5d": 5, "Sn 5s": 1, "the rest": 8}, "states_at_the_fermi_level_per_eV_per_atom_of_its_element": {"U 6d": 0.46, "U 5f": 1.1, "Pt 5d": 0.1, "Sn 5s": 0.02, "Sn 5p": 0.21}}, "ground_state": {"method": "r²SCAN", "program": "our DFT code", "energy_above_hull_meV_per_atom": 0, "magnetic_order": "ferrimagnetic", "kind_of_order_is_decided_in_this_method": false}, "notes_on_the_results": {"notes": ["Within 1.5 eV of the Fermi level the density of states, per eV and atom and averaged over about 0.1 eV, is highest (3.04) at +1.25 eV. Within 1.5 eV of the Fermi level it is lowest (0.55) at the lower end of that range.", "The remaining notes are on the crystal's structure and ground state.", "The ground state's moments on uranium are the spins alone, without the orbital moments that spin–orbit coupling brings. The real moments on uranium, and their order, may be quite different, and in many such metals they vanish.", "The magnetic order is undecided, since the lowest states are too close to rank with confidence. Its opposed U moments are equal, as in an antiferromagnet, and it counts as ferrimagnetic only because no symmetry relates their sites.", "Spin–orbit coupling takes the ground state's density of states at the Fermi level from 0.77 to 0.93 per eV per atom. So large a change may come from a sharp peak, and is then unreliable."]}, "run_times": {"this_property": ["Our DFT code, r²SCAN single point with density of states (20 atoms, 5×5×5 k-mesh, 9×9×9 k-mesh for the density of states, spin-polarised): 2.8 min on 16 vCPUs (AMD EPYC)."]}}